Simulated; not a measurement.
{"molecule": "Ta(NH2)3", "what": "How triamidotantalum ionises, takes up an electron and breaks into ions, in the gas", "formula": "H6N3Ta", "ligands": {"NH2": "amido"}, "about": "Each species is calculated as one molecule in vacuum, in its lowest form found. Molecules are chosen to fill series, and some have never been made.", "series": ["The ions of M(NH2)3, in the gas", "The ions of TaX3, in the gas", "The ions of TaF₃₋ₙ(NH2)ₙ, in the gas", "The ions of TaCl₃₋ₙ(NH2)ₙ, in the gas", "The ions of Ta(NH2)ₙ, in the gas", "Ions by the loss of NH2 from M(NH2)3, in the gas", "Ions by the loss of X from TaX3, in the gas", "Ions by the loss of NH2 from Ta(NH2)ₙ, in the gas"], "method": {"program": "PySCF 2.15.1, with density fitting. Our own code converges most of its orbitals, by direct minimisation, moves the atoms, and does some of its sums in a faster order.", "structures": "Relaxed in ωB97X-D3(BJ) and def2-TZVP (def2-SVP on C and H past 12 atoms), with core potentials beyond Kr, and with diffuse s and p functions for an anion. Differences of its forces gave the harmonic vibrations. Hirshfeld's charges and spins rest on spherical, spin-restricted Hartree–Fock atoms in their ground configurations, with fractional fillings.", "search": "A neutral's shapes, conformers and spins were searched with the learned potential OrbMol-v2, and then with DFT. Each ion was relaxed in its likely spins, first in def2-SVP, from the neutral's structure, from forms that the potential proposed and, with up to 8 atoms, from stretched and bent ones. It's the lowest form that any start reached, even if its bonds changed. Other isomers weren't searched for, and may lie lower.", "energies": "Differences of single points on those structures, with all electrons and scalar relativity (X2C), in x2c-TZVPPall with diffuse s, p and d functions (on H, x2c-TZVPall with a diffuse s). Each electronic state is the lowest found in ωB97X-D3(BJ), and the other methods start from it. Open shells are unrestricted, and so is a singlet where that was found to lower it. The main method is ωB97M-V, whose VV10 term is added after convergence, and B2GP-PLYP is a double hybrid. Each species has the spin that is lowest in ωB97M-V, unless all three other functionals put another lower. PBE0, and r²SCAN more so, tend to spread a hole or an extra electron too widely, which makes such ions too stable. An anion counts only if it holds its electron, in ωB97M-V and at its own structure, since the energy of one that doesn't depends on the basis.", "CCSD(T)": "On BHandHLYP's determinant of the same state, in x2c-QZVPPall with diffuse s to f functions (on H, x2c-TZVPPall with diffuse s and p). The empty orbitals are cut to the natural ones with fillings over about 10⁻⁴, and MP2 adds the rest. The valence is correlated, with the outer core of groups 1 to 12 and the filled d shell of groups 13 and 14. It isn't extrapolated to a complete basis.", "shared_terms": "Every method's value includes the same spin–orbit shift, from two-component X2C with Boettger's screening, in a split-valence basis, with 30% exact and 70% non-collinear Slater exchange, whose spin part is scaled where a transition metal's spin would otherwise change. In tests that scaling itself lowered a state by up to 0.14 eV (2% of an ionisation energy), and which states had it isn't recorded. The shift can also miss much of a degenerate level's lowering, which matters most in small radicals of heavy metals. Adiabatic values and thresholds are for 0 K, with the same unscaled zero-point energies. Vertical ones have none. An affinity is positive where the anion lies below the neutral.", "neutrals_whose_search_was_refined_in_PBE0-D3(BJ)_in_dft": ["NH2"]}, "checks_against_measurements": ["On 24 measured vertical ionisation energies of transition metals' compounds (d⁰ and d¹⁰ halides and oxides, metallocenes and two carbonyls), ωB97M-V is off by a mean of 0.22 eV (2.3%), which passes the limit of 5% that was set beforehand, as do its trends. It had no case like this one, so this counts as unchecked.", "On 23 measured adiabatic ionisation energies of transition metals' compounds (small oxides, carbonyls, Cp compounds and three monofluorides), ωB97M-V is off by a mean of 0.22 eV (2.9%), which passes the limit of 5% that was set beforehand, as do its trends. It had no case like this one, so this counts as unchecked.", "On 36 measured adiabatic electron affinities of transition metals' compounds (mostly oxides and carbonyls, with only two halides), ωB97M-V is off by a mean of 0.20 eV (9.8%), which passes the limit of 12% that was set beforehand, as do its trends. It had no case like this one, so this counts as unchecked.", "On 14 measured vertical detachment energies (two thirds of them of metal halides' closed-shell anions), ωB97M-V is off by a mean of 0.13 eV (2.7%), but that is too few to judge. It gave no value for 1 more. Its mean signed error is -2.0%, and its largest is 0.22 eV. Its differences between related molecules are 17% off, and 5 of the 5 that are clearly not zero have the right sign. The other methods' mean errors are PBE0-D3(BJ) 11.1% on 14, r²SCAN-D4 15.0% on 14, B2GP-PLYP-D3(BJ) 5.4% on 14, CCSD(T) 1.2% on 14.", "On 16 measured thresholds of dissociative ionisation (of halomethanes, three hydrides and three carbonyls), ωB97M-V is off by a mean of 0.25 eV (2.1%), which passes the limit of 3% that was set beforehand, as do its trends. It had no case like this one, so this counts as unchecked.", "Vertical affinities and the other thresholds have no check of their own."], "check_of_the_search": "120 of these molecules, of up to 25 atoms, were drawn at random and calculated again from other starts, with twice the search. Of 63 main-group ones, 59 kept their ionisation energies and adiabatic affinity within 0.05 eV (about 0.5% of an ionisation energy), and in 1 a value changed by over 0.2 eV or only one search found the ion. Of 57 with a transition metal, 54 kept their ionisation energies and adiabatic affinity within 0.05 eV (about 0.5% of an ionisation energy), and in none a value changed by over 0.2 eV or only one search found the ion.", "check_in_a_second_code": "Psi4 1.11 repeated ωB97M-V's single points for 56 small molecules drawn at random, from its own first guess and with no search for the electronic state. Of 99 adiabatic ionisation energies and affinities, 88 agree within 0.02 eV (about 0.2% of an ionisation energy, or 1% of an affinity), and 9 differ by over 0.1 eV. In 8 of those Psi4's total energies are the higher, as they would be if it stopped in a higher state. The median difference is 0.3 meV. ", "doubts": ["Some of these results are doubtful; see the notes after them."], "ionisation": {"vertical_ionisation_energy": {"eV": {"ωB97M-V": 5.89, "PBE0-D3(BJ)": 5.72, "r²SCAN-D4": 5.61, "B2GP-PLYP-D3(BJ)": 5.82, "CCSD(T)": 5.92}, "agreement": "They agree on its sign, and span 0.31 eV (5% of ωB97M-V's).", "of_which_eV": {"spin–orbit": 0.05}}, "adiabatic_ionisation_energy": {"eV": {"ωB97M-V": 5.64, "PBE0-D3(BJ)": 5.44, "r²SCAN-D4": 5.33, "B2GP-PLYP-D3(BJ)": 5.58, "CCSD(T)": 5.69}, "agreement": "They agree on its sign, and span 0.36 eV (6% of ωB97M-V's).", "of_which_eV": {"zero-point": 0.09, "spin–orbit": 0.04}}, "the_ion's_relaxation_from_the_neutral's_structure_in_ωB97M-V_eV": -0.33, "the_orbital_that_is_emptied_in_ωB97M-V": {"percent_on": {"Ta 5d": 62, "Ta 6s": 35}, "rms_radius_Å": 1.7, "without_that_electron_it_is_a": "doublet"}}, "attachment": {"adiabatic_electron_affinity": {"eV": {"ωB97M-V": -0.11, "PBE0-D3(BJ)": 0.04, "r²SCAN-D4": 0.05, "B2GP-PLYP-D3(BJ)": -0.19, "CCSD(T)": 0.05}, "agreement": "They leave its sign open, as one is within 0.05 eV of zero, and span 0.24 eV (218% of ωB97M-V's).", "of_which_eV": {"zero-point": 0.02, "spin–orbit": -0.05}}, "anion's_vertical_detachment_energy": {"eV": {"ωB97M-V": 0.02, "PBE0-D3(BJ)": 0.13, "r²SCAN-D4": 0.04, "B2GP-PLYP-D3(BJ)": -0.02, "CCSD(T)": 0.25}, "agreement": "They leave its sign open, as one is within 0.05 eV of zero, and span 0.27 eV.", "of_which_eV": {"spin–orbit": -0.09}}, "the_extra_electron's_orbital_in_the_relaxed_anion_in_ωB97M-V": {"percent_on": {"Ta 5d": 86, "H 1s": 6, "Ta 6s": 5}, "rms_radius_Å": 1.5, "note": "One of the two states is a broken-symmetry singlet, which can make this orbital too local.", "without_that_electron_it_is_a": "singlet"}, "notes": ["At the neutral's structure, Ta(NH2)3⁻ isn't bound in these calculations, so no vertical affinity is given.", "In ωB97M-V the anion lies above the neutral and a free electron, so it's at best metastable."]}, "breaking": {"a_threshold_is": "The least energy that an electron has to bring, for two parts at rest in their lowest forms. An ion can appear later than that, since no barrier or rate of breaking is calculated, and attachment happens only at the molecule's resonances, which aren't calculated either. A negative threshold means that the step gives out energy. To break a bond into neutrals or an ion pair, an electron usually has to excite the molecule first, which can take several eV more than the energy given. Only the breaks that are listed were calculated, and another, such as one within a ligand or the loss of H2 or HX, may need less.", "breaks": [{"parts": [{"species": "Ta(NH2)2", "name": "diamidotantalum", "spins": {"Ta(NH2)2": "doublet", "Ta(NH2)2⁺": "triplet", "Ta(NH2)2⁻": "triplet"}, "in_ωB97M-V_eV": {"adiabatic ionisation energy": 6.5, "adiabatic electron affinity": 0.22}}, {"species": "NH2", "name": "amino radical", "spins": {"NH2": "doublet", "NH2⁺": "triplet", "NH2⁻": "singlet"}, "in_ωB97M-V_eV": {"adiabatic ionisation energy": 11.11, "adiabatic electron affinity": 0.67}}], "thresholds": [{"bond dissociation energy at 0 K": "Ta(NH2)3 → Ta(NH2)2 + NH2", "eV": {"ωB97M-V": 4.27, "PBE0-D3(BJ)": 4.22, "r²SCAN-D4": 4.15, "B2GP-PLYP-D3(BJ)": 4.32, "CCSD(T)": 4.29}, "agreement": "They agree on its sign, and span 0.17 eV (4% of ωB97M-V's).", "of_which_eV": {"zero-point": -0.12, "spin–orbit": -0.08}}, {"dissociative ionisation": "e⁻ + Ta(NH2)3 → Ta(NH2)2⁺ + NH2 + 2 e⁻", "eV": {"ωB97M-V": 10.76, "PBE0-D3(BJ)": 10.45, "r²SCAN-D4": 10.36, "B2GP-PLYP-D3(BJ)": 10.72, "CCSD(T)": 10.81}, "agreement": "They agree on its sign, and span 0.45 eV (4% of ωB97M-V's).", "of_which_eV": {"zero-point": -0.09, "spin–orbit": -0.01}, "dissociation_energy_of_Ta(NH2)3⁺_into_these_in_ωB97M-V_eV": 5.12}, {"dissociative ionisation": "e⁻ + Ta(NH2)3 → Ta(NH2)2 + NH2⁺ + 2 e⁻", "eV": {"ωB97M-V": 15.37, "PBE0-D3(BJ)": 15.31, "r²SCAN-D4": 15.23, "B2GP-PLYP-D3(BJ)": 15.41, "CCSD(T)": 15.42}, "agreement": "They agree on its sign, and span 0.19 eV (1% of ωB97M-V's).", "of_which_eV": {"zero-point": -0.18, "spin–orbit": -0.08}, "dissociation_energy_of_Ta(NH2)3⁺_into_these_in_ωB97M-V_eV": 9.73}, {"dissociative attachment": "e⁻ + Ta(NH2)3 → Ta(NH2)2⁻ + NH2", "eV": {"ωB97M-V": 4.04, "PBE0-D3(BJ)": 3.96, "r²SCAN-D4": 3.99, "B2GP-PLYP-D3(BJ)": 4.16, "CCSD(T)": 3.96}, "agreement": "They agree on its sign, and span 0.20 eV (5% of ωB97M-V's).", "of_which_eV": {"zero-point": -0.2, "spin–orbit": 0.05}, "dissociation_energy_of_Ta(NH2)3⁻_into_these_in_ωB97M-V_eV": 3.93}, {"dissociative attachment": "e⁻ + Ta(NH2)3 → Ta(NH2)2 + NH2⁻", "eV": {"ωB97M-V": 3.6, "PBE0-D3(BJ)": 3.68, "r²SCAN-D4": 3.62, "B2GP-PLYP-D3(BJ)": 3.68, "CCSD(T)": 3.57}, "agreement": "They agree on its sign, and span 0.11 eV (3% of ωB97M-V's).", "of_which_eV": {"zero-point": -0.13, "spin–orbit": -0.08}, "dissociation_energy_of_Ta(NH2)3⁻_into_these_in_ωB97M-V_eV": 3.48}, {"ion pair": "e⁻ + Ta(NH2)3 → Ta(NH2)2⁺ + NH2⁻ + e⁻", "eV": {"ωB97M-V": 10.09, "PBE0-D3(BJ)": 9.91, "r²SCAN-D4": 9.83, "B2GP-PLYP-D3(BJ)": 10.07, "CCSD(T)": 10.09}, "agreement": "They agree on its sign, and span 0.26 eV (3% of ωB97M-V's).", "of_which_eV": {"zero-point": -0.1, "spin–orbit": -0.01}}]}], "notes": ["In ωB97M-V the lowest dissociative ionisation here is e⁻ + Ta(NH2)3 → Ta(NH2)2⁺ + NH2 + 2 e⁻, at 10.76 eV. It's the lowest in the other methods too.", "In ωB97M-V the lowest dissociative attachment here is e⁻ + Ta(NH2)3 → Ta(NH2)2 + NH2⁻, at 3.60 eV. It's the lowest in the other methods too."]}, "structures": [{"species": "Ta(NH2)3", "spin": "singlet", "spins_relaxed": ["singlet", "triplet"], "electronic_energies_of_other_low_spins_over_this_one_eV": {"triplet": {"ωB97M-V": 0.26, "PBE0-D3(BJ)": 0.08, "r²SCAN-D4": 0.06, "B2GP-PLYP-D3(BJ)": 0.27}}, "starts_relaxed": {"by the learned potential": 66, "by DFT": 2}, "in_ωB97X-D3(BJ)": {"parts": [{"part": "Ta", "count": 1, "Hirshfeld_charge_e": 0.35}, {"part": "NH2", "count": 3, "distances_Å": {"Ta–N": 1.967}, "Hirshfeld_charge_e": -0.11}], "angles_degrees": {"N–Ta–N": [120]}, "zero_point_energy_eV": 1.974, "atoms_Å": "Ta 0.000 0.000 0.000; N -1.281 -0.659 1.340; H -1.203 -0.484 2.333; H -2.102 -1.219 1.161; N -0.247 -0.449 -1.894; H -0.779 0.104 -2.551; H 0.154 -1.273 -2.324; N 1.512 1.132 0.551; H 2.201 1.552 -0.056; H 1.715 1.377 1.511"}}, {"species": "Ta(NH2)3⁺", "spin": "doublet", "⟨S²⟩_in_ωB97M-V": 0.75, "starts_relaxed": {"by the learned potential": 28, "by DFT": 2}, "in_ωB97X-D3(BJ)": {"parts": [{"part": "Ta", "count": 1, "Hirshfeld_charge_e": 0.88, "Hirshfeld_spin": 0.99}, {"part": "NH2", "count": 3, "distances_Å": {"Ta–N": 1.926}, "Hirshfeld_charge_e": 0.04, "Hirshfeld_spin": 0.0}], "angles_degrees": {"N–Ta–N": [120]}, "zero_point_energy_eV": 2.06, "atoms_Å": "Ta 0.000 0.000 0.000; N -1.146 -0.777 1.338; H -1.100 -0.588 2.335; H -1.895 -1.440 1.160; N -0.245 -0.451 -1.856; H 0.298 -0.079 -2.630; H -0.937 -1.099 -2.219; N 1.391 1.227 0.517; H 2.038 1.686 -0.117; H 1.596 1.518 1.469"}}, {"species": "Ta(NH2)3⁻", "spin": "doublet", "⟨S²⟩_in_ωB97M-V": 0.83, "spins_relaxed": ["doublet", "quartet"], "starts_relaxed": {"by the learned potential": 56, "by DFT": 5}, "in_ωB97X-D3(BJ)": {"parts": [{"part": "Ta", "count": 1, "Hirshfeld_charge_e": -0.05, "Hirshfeld_spin": 0.99}, {"part": "NH2", "count": 1, "distances_Å": {"Ta–N": 2.017}, "Hirshfeld_charge_e": -0.27, "Hirshfeld_spin": -0.02}, {"part": "NH2", "count": 2, "distances_Å": {"Ta–N": 2.025}, "Hirshfeld_charge_e": -0.34, "Hirshfeld_spin": 0.02}], "angles_degrees": {"N–Ta–N": [118, 121]}, "zero_point_energy_eV": 1.956, "atoms_Å": "Ta 0.000 0.000 0.000; N -2.003 -0.219 0.086; H -2.556 -0.157 0.929; H -2.600 -0.410 -0.705; N 1.081 0.383 1.669; H 1.438 1.304 1.903; H 1.602 -0.329 2.169; N 0.998 -0.169 -1.755; H 1.322 0.631 -2.287; H 1.512 -1.001 -2.027"}}], "notes_on_the_results": {"doubts": ["In the reference determinant of CCSD(T), Ta(NH2)3⁻ is a mixture of spins (⟨S²⟩ is 1.12, against 0.75 for a pure doublet), which makes CCSD(T) and B2GP-PLYP-D3(BJ) less sure.", "The singlet of Ta(NH2)2⁺ lies too close to its triplet to be sure of its spin.", "In the reference determinant of B2GP-PLYP-D3(BJ), Ta(NH2)2⁻ is a mixture of spins (⟨S²⟩ is 2.30, against 2.00 for a pure triplet), which makes B2GP-PLYP-D3(BJ) less sure.", "In ωB97M-V, Ta(NH2)3 at the anion's structure is a mixture of spins (⟨S²⟩ is 0.46, against 0.00 for a pure singlet), and no energy is corrected for that.", "Ta(NH2)3⁻ holds its electron so weakly that more diffuse functions might bind it markedly more."]}, "run_times": ["search over shapes, conformers and spins, with the learned potential OrbMol-v2, 2 runs (7 to 10 atoms): 28 to 41 s each on 4 vCPUs (AMD EPYC).", "ωB97X-D3(BJ) relaxations of a neutral species, with its vibrations, and its single points in four functionals and with spin–orbit coupling, and its ions at that structure, its Hartree–Fock orbitals and its dipole in small fields, in PySCF, 3 runs (3 to 10 atoms): 36 to 1,193 s each on 4 vCPUs (AMD EPYC).", "CCSD(T) in a quadruple-zeta basis, in PySCF, 5 runs (10 atoms): 224 to 694 s each on 16 vCPUs (AMD EPYC).", "search over the ions' shapes, conformers and spins, with the learned potential OrbMol-v2, 3 runs (3 to 10 atoms): 16 to 57 s each on 4 vCPUs (AMD EPYC, Intel Xeon).", "ωB97X-D3(BJ) relaxations of a cation, with its vibrations, and its single points in four functionals and with spin–orbit coupling, in PySCF, 3 runs (3 to 10 atoms): 22 to 743 s each on 4 vCPUs (AMD EPYC).", "ωB97X-D3(BJ) relaxations of an anion, with its vibrations, and its single points in four functionals and with spin–orbit coupling, in PySCF, 3 runs (3 to 10 atoms): 26 to 1,378 s each on 4 vCPUs (AMD EPYC).", "CCSD(T) in a quadruple-zeta basis, in PySCF, 6 runs (7 atoms): 239 to 618 s each on 8 vCPUs (AMD EPYC).", "CCSD(T) in a quadruple-zeta basis, in PySCF, 3 runs (3 atoms): 9 to 10 s each on 4 vCPUs (AMD EPYC).", "a repeat of two charges' ωB97M-V single points, for the orbital between them, in PySCF (10 atoms): 128 s on 4 vCPUs (Intel Xeon)."]}